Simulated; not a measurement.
{"fragment": "CHCHCHCC", "formula": "C5H3", "face": "Cu(111)", "about": "Part of a network of reactions for the thermal atomic layer deposition of Cu on itself. The slab was cut from the crystal at rev-vdW-DF2's lattice (a = 3.608 Å), and is 6.2 Å thick, with its lowest 50% of atoms held. In rev-vdW-DF2's tests of this slab with Cl, CO and an adatom, a finer k-mesh than the energies' moved an energy of adsorption by up to 0.02 eV (1.4%), a wider cell (where the site was the same) by 0.03 eV (2.2%), and more held layers by 0.04 eV (3.0%), where the percentages are of those energies' mean size.", "method": "Plane-wave PAW DFT. rev-vdW-DF2 made the structures and vibrations, from starts that learned potentials proposed, and r²SCAN+rVV10, optB88-vdW and RPBE are single points on those structures. optB88-vdW is close kin to rev-vdW-DF2, so their agreement shows little, and RPBE has no dispersion, so it binds large fragments too weakly. A star marks what is adsorbed. Each fragment is alone in its cell on a clean face, where a film that grows is crowded and rough. Energies are electronic, with no zero-point energy unless they say so. The slab is Cu64, with its lowest 32 atoms held, in a cell of 0.90 nm² by 22.5 Å, with a dipole correction. Its k-mesh is 2×2 shifted for structures and 4×4 shifted for energies, which are extrapolated from a Gaussian smearing of 0.2 eV. Each energy had a search for lower electronic states. rev-vdW-DF2's also tested for a magnet, and the other methods have spin only where it found one. Free molecules and solids were relaxed in rev-vdW-DF2 too, in cells and meshes of their own, and each method has one cutoff for them and the slab. Atoms count as bonded within 1.22 times the sum of their covalent radii plus 0.1 Å, and hollows of different stacking aren't told apart. Wavenumbers are with the slab held still, so by the reduced mass the stretch of a bond to one of its atoms is too low, by up to about half where that atom is much the lighter.", "search": "The learned potential PET-MAD relaxed 112 starts, which were made by docking it at random sites. It then tried 96 changes to the lowest. Another learned potential relaxed 144 more starts. DFT relaxed 5 of the proposed structures.", "known_errors": ["Against 9 binding energies of H, O and small molecules on Ru, Rh and Ir, derived from measurements, the mean absolute error was 0.33 eV (29% of the mean size) in rev-vdW-DF2, 0.49 (43%) in r²SCAN+rVV10, 0.33 (29%) in optB88-vdW and 0.29 (25%) in RPBE. In rev-vdW-DF2, all of them were too strong. RPBE's error is mostly that of NH₃ and two alkanes, which it binds too weakly or not at all. In rev-vdW-DF2, 7 differences between them of over 0.2 eV (0.61 on average) were 25% off, and 100% had the right sign. So rev-vdW-DF2 missed our pass mark (0.2 eV and 25%, with differences under 50% off and 85% right in sign). Trends between faces are barely tested. No measured case had a halogen, a precursor or a large ligand, or was on Mo or a compound.", "A random 75 early fragments were searched again, about three times as hard and from another seed. In rev-vdW-DF2 that found a state over 0.1 eV lower (3% of a mean formation energy) in 6 of them, by at most 0.8 eV. The larger ones among them had had about 50 to 65 starts on PET-MAD, where later ones have 112."], "first_starts_that_became_something_else_on_PET-MAD": {"cyclo[CCCHCHCH]*": 3, "cyclo[CH(CC)CHCH]*": 1}, "formation_energy_eV": {"reaction": "5 CH4(g) → CHCHCHCC* + 8.5 H2(g)", "rev-vdW-DF2": 7.89, "r²SCAN+rVV10": 8.32, "optB88-vdW": 7.84, "RPBE": 9.34, "range": "1.50 eV, 18% of their mean size (0.48 eV without RPBE)", "signs": "agree"}, "in_rev-vdW-DF2": {"bonded": "C to 3 Cu (×2); C to 1 Cu", "bonds_to_the_slab_Å": {"C1–Cu(s)": [1.98, 1.98, 2.04], "C2–Cu(s)": [2.18], "C7–Cu(s)": [2.03, 2.04, 2.38]}, "own_bonds_Å": {"C1–C2": 1.29, "C2–C3": 1.37, "C3–H4": 1.09, "C3–C5": 1.4, "C5–H6": 1.1, "C5–C7": 1.42, "C7–H8": 1.12}, "bader_charge_e": -0.94, "bader_charges_e": {"C1": -0.34, "C2": -0.34, "C3": 0.06, "H4": 0.05, "C5": 0.02, "H6": 0.03, "C7": -0.39, "H8": -0.02}, "work_function_eV": {"clean": 5.02, "with_it": 4.52}, "d_band_centre_of_the_bonded_atoms_when_clean_eV": -2.44, "largest_move_of_a_slab_atom_Å": 0.13, "wavenumbers_cm-1": "86 124 221 228 251 312 320 381 435 481 636 717 742 918 931 1103 1225 1269 1390 1418 1789 2742 3009 3048", "poses_and_their_eV_above_it_on_the_structures_mesh": [["C to 3 Cu (×2); C to 1 Cu", 0.0], ["C to 3 Cu (×2); C to 1 Cu", 0.02], ["C to 3 Cu; C to 1 Cu; C to 2 Cu", 0.06], ["C to 3 Cu (×2)", 0.3]], "structure_Å": "C1 0.00 0.00 1.36; C2 0.91 -0.52 2.11; C3 1.75 -1.01 3.07; H4 1.46 -0.84 4.11; C5 2.95 -1.70 2.84; H6 3.47 -2.01 3.75; C7 3.58 -2.07 1.62; H8 4.51 -2.61 1.91; Cu(s) -1.34 -0.72 0.10; Cu(s) 1.31 -0.75 -0.02; Cu(s) -0.05 1.52 0.10; Cu(s) 2.54 -2.96 0.12; Cu(s) 3.84 -0.72 0.12; Cu(s) 5.09 -2.94 0.01"}, "run_times": ["a search for a fragment's poses with the learned potential PET-MAD (72 atoms): 828 s on 16 vCPUs (Intel Xeon).", "relaxations with a learned potential, and not DFT (72 atoms): 25 s on one shared H100.", "rev-vdW-DF2 relaxation of a slab, 6 runs (64 to 72 atoms): 33 to 128 s each on 16 vCPUs (AMD EPYC, Intel Xeon).", "rev-vdW-DF2 single point on a slab, with a search for lower electronic states, 3 runs (64 to 72 atoms): 61 to 339 s each on 16 vCPUs (AMD EPYC, Intel Xeon).", "r²SCAN+rVV10 single point on a slab, with a search for lower electronic states, 2 runs (64 to 72 atoms): 156 to 226 s each on 16 vCPUs (AMD EPYC).", "optB88-vdW single point on a slab, with a search for lower electronic states, 2 runs (64 to 72 atoms): 51 to 53 s each on 16 vCPUs (AMD EPYC).", "RPBE single point on a slab, with a search for lower electronic states, 2 runs (64 to 72 atoms): 42 to 49 s each on 16 vCPUs (AMD EPYC, Intel Xeon).", "rev-vdW-DF2 force constants of an adsorbate by finite differences in the DFT code, 2 runs (72 atoms): 355 to 433 s each on 16 vCPUs (AMD EPYC)."]}